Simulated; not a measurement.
{"formula": "KYbW2O8", "space_group": "C2/c", "property": "a calculation that gave no result", "of": "the electronic and static permittivities, Born charges and optical vibrations at Γ", "method": {"name": "the dielectric response, starting from the crystal as relaxed in r²SCAN0", "program": "our DFT code", "in_general": "Perturbation theory gives the electronic permittivity and, except in most magnets, the Born charges. Where it can't take the ground state's functional, another stands in. Harmonic vibrations give the ions' part. Against measurements, r²SCAN's electronic permittivity was typically 5% off (HSE06's 2%), at worst 31% high or 66% low, and the top frequency 3%. Across 120 crystals, r²SCAN's static permittivity was typically 4% off below 20, and 21% above. Our DFT code gives the electrons' response and force constants. A repeat uses VASP. Our own scripts take slopes where runs give only forces or Berry phases, impose symmetry and sum rules, find the modes, and apply Gonze and Lee's formulas."}, "notes": ["Its times may leave out other runs that it had begun."], "structure": {"cell": {"a": 10.571, "b": 10.236, "c": 7.454, "beta": 130.77}, "sites": [["K", "4e", 0, 0.2013, 0.25], ["Yb", "4e", 0, 0.7727, 0.25], ["W", "8f", 0.1975, 0.5003, 0.7349], ["O", "8f", 0.0225, 0.3913, 0.9679], ["O", "8f", 0.1263, 0.083, 0.6892], ["O", "8f", 0.1912, 0.4247, 0.4431], ["O", "8f", 0.222, 0.1571, 0.1242]], "relaxed_in": "r²SCAN0", "starting_structure": "a calculated one from the Materials Project"}, "notes_on_the_results": {"notes": ["The electrons did not reach self-consistency."]}, "run_times": {"this_calculation": ["Our DFT code, r²SCAN single point, 2 runs (48 atoms, spin-polarised): 7.0 min (18 k-points) and 11 min (75 k-points) on 16 vCPUs (AMD EPYC).", "Our DFT code, r²SCAN relaxation (48 atoms, 18 k-points, spin-polarised, 16 steps): 24 min on 16 vCPUs (AMD EPYC).", "Our DFT code, r²SCAN single point with band energies, 3 runs (48 atoms, 75 k-points, spin-polarised): from 9.4 min (bands at 23 k-points) to 17 min (bands at 95 k-points) on 16 vCPUs, summing to 41 min.", "Our DFT code, r²SCAN single point with Berry-phase polarisation, 3 runs (48 atoms, 75 k-points, spin-polarised): 13 to 66 min each on 16 vCPUs, summing to 1.8 h.", "Our DFT code, r²SCAN single point with Berry-phase polarisation, with its SCF unconverged, 8 runs (48 atoms, 75 k-points, spin-polarised): 16 to 31 min each on 16 vCPUs, summing to 2.8 h.", "Together these used 95 vCPU-hours."]}}